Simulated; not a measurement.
{"formula": "C16H10O10Zn2", "space_group": "P-1", "property": "Bader charges", "method": {"name": "r²SCAN+rVV10, with Bader's analysis of the density", "program": "our DFT code", "known_error": "In our tests on over 100 crystals, our DFT code's and VASP's mean charges of an element differed by 0.01 e in the median, and by about 0.3 e at most, in perchlorates, where our DFT code's match a calculation with all the electrons."}, "notes": ["Sites are numbered by element in the order of the structure's list, and are given only where an element's atoms differ by 0.05 e or more.", "A Bader charge is not an oxidation state: in a salt it's usually smaller, and in an alloy it also counts how the atoms share the space.", "Our own script averages the atoms' charges, and gives any maximum of the density on a bond between two like atoms of a non-metal or metalloid to those atoms.", "The remaining notes are on the crystal's structure and ground state.", "The gap in r²SCAN+rVV10 is typically 20 to 30% too narrow, by our tests."], "structure": {"cell": {"a": 4.753, "b": 6.597, "c": 11.752, "alpha": 83.16, "beta": 86.19, "gamma": 85.34}, "sites": [["Zn", "2i", 0.0562, 0.2578, 0.1378], ["H", "2i", 0.0635, 0.7904, 0.0626], ["H", "2i", 0.1223, 0.1563, 0.4678], ["H", "2i", 0.1426, 0.7002, 0.6348], ["H", "2i", 0.2811, 0.2008, 0.9397], ["H", "2i", 0.4397, 0.9751, 0.6071], ["C", "2i", 0.0995, 0.4442, 0.5404], ["C", "2i", 0.1924, 0.2387, 0.5338], ["C", "2i", 0.2028, 0.5404, 0.6273], ["C", "2i", 0.3529, 0.8939, 0.2135], ["C", "2i", 0.375, 0.1352, 0.6117], ["C", "2i", 0.3839, 0.4373, 0.7062], ["C", "2i", 0.4721, 0.2309, 0.6992], ["C", "2i", 0.498, 0.4414, 0.2114], ["O", "2i", 0.0967, 0.2585, 0.9722], ["O", "2i", 0.1736, 0.0287, 0.25], ["O", "2i", 0.2376, 0.4748, 0.1965], ["O", "2i", 0.352, 0.6973, 0.8348], ["O", "2i", 0.3928, 0.8675, 0.1093]], "relaxed_in": "r²SCAN+rVV10", "starting_structure": "a measured one from the Crystallography Open Database"}, "values": {"mean_charges_e": {"Zn": 1.4, "H": 0.3, "C": 0.42, "O": -1.26}, "charges_of_unlike_sites_e": {"H1": 0.65, "H2": 0.06, "H3": 0.06, "H4": 0.66, "H5": 0.07, "C1": 0.01, "C2": -0.03, "C3": 0.0, "C4": 1.72, "C5": 0.0, "C6": -0.01, "C7": -0.01, "C8": 1.71}, "mean_basin_volumes_Å3": {"Zn": 10.8, "H": 4.0, "C": 8.8, "O": 15.9}}, "ground_state": {"method": "r²SCAN+rVV10", "program": "our DFT code", "energy_above_hull_meV_per_atom": 158, "magnetic_order": "none"}, "notes_on_the_results": {"notes": ["The remaining notes are on the crystal's structure and ground state.", "Its volume ends 6% smaller than in the measured structure from which it began. The calculation leaves out thermal and zero-point expansion."]}, "run_times": {"this_property": ["Our DFT code, r²SCAN+rVV10 single point with Bader charges (38 atoms, 120 k-points): 30 s on 16 vCPUs (AMD EPYC)."]}}